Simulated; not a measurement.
{"formula": "ScNi", "space_group": "Pm-3m", "property": "relaxed structure and ground state", "method": {"name": "r²SCAN", "program": "dft", "in_general": "The crystal is relaxed with density functional theory in a plane-wave PAW code, using r²SCAN, a meta-GGA functional, with spin. DFT starts from a learned potential's guess (PET-MAD or PET-OMat) where that lies near the starting structure, and from the starting structure too where the guess goes far. A few collinear magnetic orders are tried wherever a moment survives, and the relaxation keeps the starting symmetry unless such an order lowers it. All this is at 0 K, for perfectly ordered crystals, without zero-point energy, spin–orbit coupling, a Hubbard U or long-range dispersion forces."}, "values": {"volume_Å3_per_atom": 15.57, "density_g_per_cm3": 5.53, "formation_energy_eV_per_atom": -0.466, "cohesive_energy_eV_per_atom": 4.81, "band_gap_eV": 0.0, "magnetic_order": "none"}, "structure": {"cell": {"a": 3.146}, "sites": [["Sc", "1a", 0, 0, 0], ["Ni", "1b", 0.5, 0.5, 0.5]], "relaxed_in": "r²SCAN", "starting_structure": "a measured one from the Crystallography Open Database", "before_relaxation": {"space_group": "Pm-3m", "cell": {"a": 3.171}, "sites": [["Sc", "1a", 0, 0, 0], ["Ni", "1b", 0.5, 0.5, 0.5]]}}, "measured": ["Measured at an unlisted temperature: a = 3.171 Å (Transactions of the Metallurgical Society of AIME 224, 1082, 1962; COD 1523178). The relaxed volume is 2.4% smaller."], "notes_on_the_results": {"notes": ["Relaxed ScNi: space group Pm-3m, 2 atoms in the primitive cell, 15.57 Å³ per atom, 5.53 g/cm³", "Neighbours: Sc has 8 Ni at 2.72 Å and 6 Sc at 3.15 Å. Ni has 8 Sc at 2.72 Å and 6 Ni at 3.15 Å.", "Formation energy: −0.466 eV per atom, from hcp Sc (space group P6_3/mmc, ferromagnetic in r²SCAN, unlike the real metal; the moments lower it by about 40 meV per atom) and ferromagnetic fcc Ni (space group Fm-3m).", "Cohesive energy: 4.81 eV per atom, from free atoms. The elements' own are Sc 4.03, Ni 4.65. The calculated values leave out spin–orbit coupling, which lowers the cohesive energy of this crystal by 0.06 eV per atom, to 4.75. That estimate has only the changes in the elements' own cohesive energies.", "Magnetism: no moments. No lower state came from starting with parallel or opposed spins. The first, coarse run had moments, which died in the relaxation.", "Band gap (r²SCAN): none, so it is a metal. The density of states at the Fermi level, averaged over about 0.1 eV, is 0.65 per eV per atom."]}, "run_times": {"this_calculation": ["r²SCAN single point, 9 runs: from 1 s (2 atoms, 2,048 k-points, light settings) to 31 s (4 atoms, 1,024 k-points, spin-polarised, light settings) on 4 vCPUs, summing to 96 s.", "r²SCAN relaxation, 3 runs (2 atoms, 4 steps): from 14 s to 54 s (both of those: 2,916 k-points, spin-polarised) on 4 vCPUs, summing to 89 s.", "r²SCAN single point with band energies (2 atoms, 1,372 k-points, bands at 231 k-points): 2 s on 4 vCPUs (AMD EPYC).", "Together these used 12 vCPU-minutes."]}}